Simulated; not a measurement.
{"material": "amorphous SiO₂/largely crystalline HfO₂ with an oxide layer of 50% La and 50% U", "family": "dipole layers between amorphous silica and largely crystalline hafnia", "design": {"dopant": "U", "codopant": "La", "share": 50}, "added_cations_1e14_per_cm2": {"La": 3.63, "U": 3.63}, "method": "Learned potentials made this structure. NEP89 quenched the two films, and PET-MAD relaxed them, and then, with every mass set to 25 u, melted the middle of the stack at 5000 K, held it at 3200 K for 4.5 ps, cooled it to 1400 K in 9 ps and then to 100 K, and relaxed it. r²SCAN at 500 eV (PAW, Γ point, dipole correction) then relaxed it for up to 12 steps, towards 0.12 eV/Å. Atoms tagged 0 stayed where the potentials put them, and those tagged 2 moved as one body. The undoped stacks' and crystalline oxides' values were calculated beforehand in the DFT code, with the same PAW files. A threshold shift is the vacuum step of a blank, which is the same stack with a layer of HfO₂, less this stack's.", "check_against_measurements": "This method missed its check: for six elements, differences between mean shifts were 0.32 V off, where 0.25 was allowed and predicting no change gives 0.44. That supports a large change's direction, and not its size. The other quantities are unchecked. No measured shift was compared for U.", "limits": "There is no silicon channel, gate metal or fixed charge, and the layer was put at the interface by hand. The potentials have no explicit long-range electrostatics. PET-MAD's energies favour large dipoles more than r²SCAN's do, so it probably exaggerates differences between layers. The slab's free faces can set its gap. The melt's height is fixed by an assumed volume for each oxide, which the added thickness mostly repeats.", "note": "This is one small glass. Its step scatters from glass to glass by 0.6 to 1.2 V, depending on the layer, so only the mean of many is a prediction. A state's shares are as the DFT code divides it among the atoms, and another division would give other shares.", "zero_of_the_shifts": "The blank only adds HfO₂ to HfO₂, which should shift nothing, yet its vacuum step lies 0.26 ± 0.05 V from that of the stack with no layer, for an unknown cause. So the zero of these shifts is unsure by about that much, and those from the blank were mostly more negative than the measured ones.", "threshold_shift_of_all_cells_V": {"mean": -0.339, "standard_error": 0.064, "cells": 125, "mean_from_the_stack_with_no_layer": -0.081}, "r2SCAN": {"vacuum_step_hafnia_less_silica_eV": -1.359, "slab_gap_eV": 1.74, "highest_filled_state_shares": {"O": 0.86, "Si": 0.0, "Hf": 0.02, "U": 0.12, "La": 0.01}, "lowest_empty_state_shares": {"O": 0.09, "Si": 0.0, "Hf": 0.0, "U": 0.9, "La": 0.0}, "threshold_shift_V": -0.301, "largest_force_left_eV_per_angstrom": 0.575, "dopants": {"La": {"effective_coordination_number": 5.23, "oxygen_bond_angstrom": 2.41, "share_of_its_oxygens_on_Si": 0.21, "share_of_its_oxygens_on_Hf": 0.58}, "U": {"effective_coordination_number": 4.37, "oxygen_bond_angstrom": 2.007, "share_of_its_oxygens_on_Si": 0.24, "share_of_its_oxygens_on_Hf": 0.48}}, "Si_O_Si_bridges": 44, "oxygens_on_one_Si": 8, "O_O_bonds": 0}, "structure_from_the_learned_potentials": {"cell_angstrom": [10.5, 10.5, 30.0], "elements": "O O O O O O Si O O O O Si O Si O O O O O O Si Si O O O Si O O Si Si O O Si O O O Si Si O O O Si O Si O Si O O O O O Si Si Si O O Si Si O Si O Si O Si O O O Si O O O Si O Hf Hf O O Hf O Hf Hf O O Hf O O Hf O O O O O Hf Hf Hf O O O O O O Hf O Hf O O O Hf O Hf O Hf Hf Hf O O Hf O O O O O O Hf O O O O O O O O Hf O O O Hf Hf O O Hf Hf O O O O O U O O O La U La La O O La O O O O U O O O O U O O", "tags": "01110010100100101010101110010100001011001011010001100111001001001101110112221122112222222111111122212222122211122111112121111222112112212122211111111111111111111111111111", "positions_angstrom": [[5.513, 0.102, 5.508], [9.587, 0.95, 9.892], [0.12, 0.462, 12.336], [6.085, 7.099, 10.434], [1.048, 9.253, 6.272], [4.401, 6.578, 8.397], [4.329, 3.446, 9.634], [0.268, 1.223, 5.467], [1.664, 2.688, 11.208], [9.171, 1.807, 7.453], [7.974, 6.078, 5.339], [3.005, 2.184, 11.952], [6.774, 4.021, 6.317], [9.333, 6.546, 8.081], [8.084, 0.332, 11.866], [2.059, 8.61, 8.586], [9.795, 9.08, 10.615], [5.366, 3.629, 8.399], [9.251, 6.681, 9.679], [2.837, 3.448, 8.959], [5.098, 7.718, 9.342], [8.251, 4.642, 6.118], [1.009, 5.02, 10.289], [8.075, 7.826, 11.904], [7.127, 2.782, 10.956], [6.03, 10.327, 8.522], [4.247, 4.987, 6.354], [6.379, 0.315, 9.99], [10.263, 1.562, 8.606], [2.527, 8.517, 10.152], [8.074, 7.434, 7.526], [4.642, 2.486, 6.1], [9.298, 1.867, 5.833], [9.106, 3.44, 5.396], [4.557, 5.416, 13.511], [2.879, 0.58, 6.007], [6.841, 1.23, 11.239], [3.071, 4.799, 13.731], [4.71, 0.629, 7.982], [7.489, 8.835, 5.412], [2.766, 0.814, 12.727], [4.408, 0.924, 6.392], [2.381, 7.035, 10.761], [1.548, 10.216, 12.658], [7.22, 0.104, 7.469], [1.328, 6.064, 11.465], [5.75, 8.758, 8.285], [9.016, 5.047, 7.507], [2.831, 7.26, 6.451], [1.867, 9.504, 11.215], [1.372, 9.444, 14.028], [1.318, 0.357, 6.388], [1.547, 7.996, 7.178], [1.461, 3.557, 9.847], [1.906, 5.338, 12.761], [3.717, 1.872, 18.831], [7.268, 7.373, 6.093], [4.265, 6.544, 6.775], [5.8, 1.285, 12.48], [5.257, 3.793, 6.786], [1.049, 0.831, 7.925], [6.65, 7.051, 11.962], [5.643, 7.14, 6.132], [7.098, 10.354, 5.857], [4.835, 4.521, 10.776], [4.118, 8.727, 10.152], [0.276, 7.023, 7.461], [9.552, 0.059, 11.216], [3.414, 3.258, 13.14], [0.252, 3.04, 8.981], [8.124, 0.929, 5.195], [9.385, 7.579, 11.014], [2.602, 0.802, 16.278], [0.524, 1.849, 24.374], [0.524, 7.104, 24.372], [5.777, 3.002, 24.796], [9.347, 1.928, 20.494], [7.871, 0.385, 17.101], [9.278, 8.254, 24.797], [9.275, 9.689, 23.268], [0.546, 0.636, 20.61], [5.738, 9.843, 21.146], [2.269, 8.252, 24.798], [7.524, 7.105, 24.377], [7.524, 0.6, 22.788], [4.024, 0.6, 22.786], [2.274, 4.438, 23.276], [5.775, 8.253, 24.805], [9.275, 5.811, 24.746], [5.814, 5.072, 21.078], [0.532, 9.447, 19.279], [3.812, 4.512, 19.146], [5.747, 8.742, 19.428], [2.361, 8.441, 19.456], [7.586, 0.963, 20.623], [5.768, 1.082, 16.815], [7.528, 3.326, 22.981], [4.024, 5.851, 22.79], [0.527, 5.842, 22.793], [0.543, 6.946, 16.045], [0.526, 3.317, 22.983], [4.024, 7.102, 24.377], [5.771, 0.562, 24.742], [2.273, 9.687, 23.267], [2.295, 9.869, 21.098], [0.524, 8.566, 22.974], [2.277, 5.809, 24.747], [5.776, 4.442, 23.271], [1.879, 3.807, 17.292], [4.007, 0.839, 20.659], [6.566, 3.392, 14.043], [5.774, 9.69, 23.273], [9.278, 4.44, 23.274], [7.749, 5.763, 20.691], [9.316, 4.675, 21.237], [7.983, 10.452, 15.209], [2.211, 3.202, 19.414], [9.458, 7.126, 20.648], [2.272, 2.999, 24.804], [5.782, 1.912, 20.584], [4.025, 3.325, 22.986], [5.586, 8.937, 17.426], [2.218, 4.55, 21.13], [3.885, 5.779, 20.677], [0.784, 1.755, 18.899], [9.273, 0.559, 24.741], [4.025, 8.573, 22.988], [0.524, 0.593, 22.789], [2.565, 8.866, 17.319], [9.536, 4.357, 16.908], [7.523, 5.852, 22.793], [7.771, 4.631, 18.972], [9.12, 8.644, 19.316], [9.275, 3.001, 24.801], [5.772, 5.811, 24.745], [2.261, 1.894, 20.983], [7.525, 1.856, 24.37], [0.56, 5.863, 20.608], [7.524, 8.574, 22.986], [2.273, 0.557, 24.739], [4.023, 1.852, 24.372], [9.555, 2.836, 18.44], [3.983, 9.882, 19.22], [7.665, 1.978, 18.607], [7.335, 7.106, 15.762], [9.214, 9.926, 21.072], [7.019, 5.528, 12.314], [1.043, 5.423, 16.899], [9.101, 9.284, 17.389], [0.403, 4.342, 19.217], [0.008, 6.864, 11.919], [5.009, 6.989, 15.251], [5.862, 3.812, 12.438], [5.624, 3.163, 18.399], [0.577, 9.842, 16.175], [5.818, 7.808, 13.106], [9.555, 1.444, 16.962], [6.398, 10.023, 13.846], [7.207, 7.33, 19.414], [6.074, 5.148, 16.876], [4.142, 2.19, 10.74], [9.355, 6.793, 18.025], [7.838, 5.93, 17.246], [4.301, 7.355, 19.532], [1.433, 6.675, 18.734], [7.463, 10.005, 19.162], [2.212, 7.112, 21.014], [4.087, 10.31, 16.909], [4.538, 9.301, 15.107], [2.693, 5.2, 15.23]]}, "structure_after_r2SCAN": {"cell_angstrom": [10.5, 10.5, 30.0], "elements": "O O O O O O Si O O O O Si O Si O O O O O O Si Si O O O Si O O Si Si O O Si O O O Si Si O O O Si O Si O Si O O O O O Si Si Si O O Si Si O Si O Si O Si O O O Si O O O Si O Hf Hf O O Hf O Hf Hf O O Hf O O Hf O O O O O Hf Hf Hf O O O O O O Hf O Hf O O O Hf O Hf O Hf Hf Hf O O Hf O O O O O O Hf O O O O O O O O Hf O O O Hf Hf O O Hf Hf O O O O O U O O O La U La La O O La O O O O U O O O O U O O", "tags": "01110010100100101010101110010100001011001011010001100111001001001101110112221122112222222111111122212222122211122111112121111222112112212122211111111111111111111111111111", "positions_angstrom": [[5.513, 0.102, 5.508], [9.642, 0.906, 9.912], [0.171, 0.35, 12.377], [6.148, 7.065, 10.396], [1.048, 9.253, 6.272], [4.401, 6.578, 8.397], [4.332, 3.375, 9.61], [0.268, 1.223, 5.467], [1.712, 2.421, 11.117], [9.171, 1.807, 7.453], [7.974, 6.078, 5.339], [3.087, 1.956, 11.822], [6.774, 4.021, 6.317], [9.333, 6.546, 8.081], [8.138, 0.24, 11.902], [2.059, 8.61, 8.586], [9.843, 9.016, 10.602], [5.366, 3.629, 8.399], [9.34, 6.613, 9.682], [2.837, 3.448, 8.959], [5.132, 7.698, 9.334], [8.251, 4.642, 6.118], [1.064, 4.852, 10.501], [8.186, 7.701, 11.89], [7.212, 2.66, 10.928], [6.03, 10.327, 8.522], [4.247, 4.987, 6.354], [6.416, 0.198, 10.014], [10.263, 1.562, 8.606], [2.557, 8.437, 10.122], [8.074, 7.434, 7.526], [4.642, 2.486, 6.1], [9.298, 1.867, 5.833], [9.106, 3.44, 5.396], [4.684, 5.153, 13.607], [2.879, 0.58, 6.007], [6.915, 1.107, 11.242], [3.192, 4.514, 13.714], [4.71, 0.629, 7.982], [7.489, 8.835, 5.412], [2.852, 0.625, 12.682], [4.408, 0.924, 6.392], [2.413, 6.942, 10.704], [1.591, 10.056, 12.613], [7.22, 0.104, 7.469], [1.442, 5.995, 11.551], [5.75, 8.758, 8.285], [9.016, 5.047, 7.507], [2.831, 7.26, 6.451], [1.862, 9.448, 11.126], [1.457, 9.14, 13.888], [1.318, 0.357, 6.388], [1.547, 7.996, 7.178], [1.479, 3.454, 9.878], [2.115, 5.361, 12.862], [3.967, 0.6, 18.722], [7.268, 7.373, 6.093], [4.265, 6.544, 6.775], [5.823, 1.235, 12.438], [5.257, 3.793, 6.786], [1.049, 0.831, 7.925], [6.733, 7.02, 11.914], [5.643, 7.14, 6.132], [7.098, 10.354, 5.857], [4.826, 4.416, 10.783], [4.145, 8.668, 10.177], [0.276, 7.023, 7.461], [9.607, -0.014, 11.228], [3.526, 3.071, 12.948], [0.243, 3.041, 8.991], [8.124, 0.929, 5.195], [9.5, 7.502, 11.02], [2.681, -0.092, 16.322], [0.776, 0.562, 24.308], [0.777, 5.817, 24.306], [6.029, 1.715, 24.73], [9.572, 0.66, 20.441], [7.98, -0.897, 17.08], [9.53, 6.967, 24.731], [9.528, 8.402, 23.203], [0.774, -0.609, 20.551], [6.015, 8.545, 21.075], [2.522, 6.965, 24.733], [7.776, 5.818, 24.312], [7.776, -0.687, 22.722], [4.276, -0.687, 22.72], [2.527, 3.151, 23.21], [6.027, 6.966, 24.739], [9.527, 4.524, 24.68], [6.061, 3.817, 20.972], [0.768, 8.21, 19.265], [4.046, 3.254, 19.103], [6.007, 7.49, 19.306], [2.614, 7.224, 19.4], [7.817, -0.33, 20.588], [5.892, 0.148, 16.618], [7.78, 2.039, 22.915], [4.277, 4.564, 22.725], [0.78, 4.556, 22.727], [0.522, 5.623, 15.886], [0.778, 2.03, 22.918], [4.276, 5.815, 24.311], [6.024, -0.725, 24.677], [2.526, 8.4, 23.201], [2.549, 8.616, 21.045], [0.777, 7.28, 22.908], [2.53, 4.523, 24.681], [6.028, 3.156, 23.206], [2.167, 2.678, 17.232], [4.254, -0.414, 20.643], [6.792, 3.269, 13.927], [6.026, 8.403, 23.207], [9.53, 3.153, 23.209], [8.009, 4.51, 20.631], [9.568, 3.419, 21.171], [7.889, 9.309, 15.158], [2.417, 1.98, 19.319], [9.681, 5.876, 20.594], [2.525, 1.712, 24.738], [6.006, 0.644, 20.565], [4.277, 2.038, 22.92], [5.924, 7.981, 17.34], [2.459, 3.3, 21.054], [4.122, 4.548, 20.607], [0.994, 0.511, 18.81], [9.526, -0.728, 24.675], [4.278, 7.286, 22.922], [0.776, -0.694, 22.723], [2.706, 7.946, 17.314], [9.775, 3.098, 16.86], [7.776, 4.565, 22.727], [8.087, 3.317, 18.936], [9.398, 7.406, 19.227], [9.527, 1.714, 24.735], [6.025, 4.524, 24.679], [2.507, 0.647, 20.882], [7.777, 0.569, 24.304], [0.795, 4.619, 20.555], [7.776, 7.287, 22.92], [2.525, -0.73, 24.674], [4.276, 0.565, 24.306], [9.738, 1.582, 18.401], [4.255, 8.639, 19.206], [7.847, 0.667, 18.585], [7.786, 6.033, 15.836], [9.462, 8.669, 21.028], [7.003, 5.468, 12.309], [1.237, 4.256, 16.829], [9.327, 8.102, 17.314], [0.635, 3.095, 19.167], [0.116, 6.813, 11.958], [5.66, 6.589, 15.198], [5.963, 3.681, 12.371], [5.918, 2.032, 18.428], [0.733, 8.971, 16.103], [5.929, 7.776, 13.083], [9.663, 0.222, 16.88], [6.148, 10.043, 14.047], [7.436, 6.014, 19.25], [6.436, 3.96, 16.856], [4.198, 2.027, 10.596], [9.682, 5.551, 18.027], [8.171, 4.681, 17.208], [4.542, 6.108, 19.419], [1.714, 5.474, 18.638], [7.733, 8.709, 19.147], [2.455, 5.867, 20.947], [4.165, 9.459, 17.047], [4.537, 8.669, 15.176], [2.796, 4.384, 15.253]]}, "run_times": ["melt and quench of 2 cells with the learned potential PET-MAD, 64 runs (170 atoms): 2,102 to 7,234 s each on 4 vCPUs (AMD EPYC, Intel Xeon).", "r²SCAN relaxation, 128 runs (170 atoms): 391 to 4,549 s each on 16 vCPUs (AMD EPYC, Intel Xeon).", "HSE06 single point, 4 runs (170 atoms): 601 to 2,364 s each on 16 vCPUs (AMD EPYC, Intel Xeon)."]}